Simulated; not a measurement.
{"formula": "Eu3Zr(PO4)4", "space_group": "Cm", "property": "band gap", "method": {"name": "HSE06, without phonons or spin–orbit coupling", "program": "dft", "known_error": "We have no test on trivalent europium, whose empty 4f level may set the gap, and in our tests on three chalcogenides of divalent europium, whose gaps start from 4f levels, HSE06 was 1 to 1.5 eV narrower than the measured gap."}, "notes": ["Whether the gap is direct is left open, since the calculated cell is nearly 2 copies of a smaller one, whose bands it folds together.", "HSE06 with spin–orbit coupling isn't set up here for magnets.", "Spin–orbit coupling, which is left out, splits a partly filled f shell, and may change this gap markedly.", "The remaining notes are on the crystal's structure and ground state.", "r²SCAN can make the volume of a compound of divalent Eu 5% too small. It also binds trivalent Eu too weakly, by about 0.6 eV for each Eu atom beyond its usual error, in our test against measurement.", "r²SCAN can choose the wrong magnetic order in a metal."], "caution": "Some of these results are doubtful; see the notes after them.", "structure": {"cell": {"a": 9.254, "b": 6.984, "c": 9.261, "beta": 97.87}, "sites": [["Eu", "2a", 0, 0, 0], ["Eu", "2a", 0.12, 0, 0.6247], ["Eu", "2a", 0.4949, 0, 0.5021], ["Zr", "2a", 0.6232, 0, 0.1229], ["P", "2a", 0.2526, 0, 0.2431], ["P", "2a", 0.3806, 0, 0.8824], ["P", "2a", 0.7417, 0, 0.7584], ["P", "2a", 0.8629, 0, 0.3668], ["O", "2a", 0.2191, 0, 0.896], ["O", "2a", 0.2402, 0, 0.4059], ["O", "2a", 0.3879, 0, 0.7194], ["O", "2a", 0.418, 0, 0.2286], ["O", "2a", 0.6936, 0, 0.3632], ["O", "2a", 0.7323, 0, 0.9266], ["O", "2a", 0.8632, 0, 0.1986], ["O", "2a", 0.906, 0, 0.7488], ["O", "4b", 0.1664, 0.3254, 0.6817], ["O", "4b", 0.1738, 0.1791, 0.1683], ["O", "4b", 0.4382, 0.3266, 0.443], ["O", "4b", 0.4673, 0.1666, 0.9667]], "relaxed_in": "r²SCAN", "starting_structure": "a guess, made by putting other elements into another crystal's structure, and relaxing or resizing it with learned potentials"}, "values": {"band_gap_eV": 0.14, "gap_type": null, "least_direct_gap_eV": null, "band_gap_with_spin_orbit_eV": null}, "ground_state": {"method": "r²SCAN", "program": "dft", "energy_above_hull_meV_per_atom": 0, "band_gap_eV": 0.0, "magnetic_order": "ferromagnetic", "kind_of_order_is_decided_in_this_method": false}, "notes_on_the_results": {"notes": ["HSE06's state is the lower of two that were found with the d or f orbitals filled differently, by 5 meV per atom.", "The remaining notes are on the crystal's structure and ground state.", "Its Eu has a moment of about 6 μB, which marks it as trivalent, or nearly so. The real trivalent ion has no moment in its ground state, since its orbital moment, which is left out here, cancels its spin. r²SCAN also puts its one empty majority-spin 4f level at or just above the Fermi level, which closes any real gap or makes it far too narrow.", "The magnetic order is undecided, since the states that were compared may fill their orbitals differently.", "The ground state's Fermi level lies less than 0.1 eV above a gap of about 0.5 eV, with 1 electron between them for every 24 atoms, and less than 0.1 eV below a gap of about 2.1 eV, with 2 holes between them for every 24 atoms. r²SCAN puts europium's filled 4f states too high, which often closes a gap, and then makes its magnetic order unreliable. In that functional the crystal's electrons nearly fill whole bands, so the real one may well be a semiconductor."]}, "run_times": {"this_property": ["HSE06 single point with band energies, with its SCF unconverged (24 atoms, 63 k-points, bands at 10 k-points, spin-polarised): 3.4 min on 16 vCPUs (Intel Xeon).", "HSE06 single point with band energies (24 atoms, 63 k-points, bands at 10 k-points, spin-polarised): 4.1 h on 16 vCPUs (AMD EPYC).", "PBEsol+U single point, 2 runs (24 atoms, 16 k-points, spin-polarised): 12 to 13 s each on 4 vCPUs (AMD EPYC).", "PBEsol+U search for the lowest filling of the orbitals (24 atoms, 16 k-points, spin-polarised, light settings): 4.3 min on 4 vCPUs (AMD EPYC).", "HSE06 single point with band energies, 3 runs (24 atoms, 63 k-points, spin-polarised): from 2.2 min (bands at 16 k-points) to 9.9 min (bands at 17 k-points) on 32 vCPUs, summing to 15 min.", "Together these used 76 vCPU-hours."]}}